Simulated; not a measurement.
{"formula": "Sc2Ni3Si", "space_group": "P6_3/mmc", "property": "phonon-limited electrical resistivity", "method": {"name": "Harmonic phonons and their coupling to the electrons by linear response in r²SCAN, without spin–orbit coupling, and then the Boltzmann equation, whose result our own script scales to the converged plasma energy", "program": "dft", "known_error": "In our tests it gave 0.35 to 1.6 times the measured resistivities of 37 compounds, and typically 0.85 times."}, "notes": ["The mesh of phonons stands for a supercell 15 Å wide. The electrons' smearing of 0.4 eV, with which the phonons were calculated, can hide a weak charge-density wave. For the sums over the Fermi surface, the phonons and their coupling were interpolated onto a much denser mesh.", "The resistivity that is given without an axis is the inverse of the conductivity's mean over directions, the mean free path is a mean too, and the plasma energy a root mean square.", "In our tests on 20 superconductors, λ in r²SCAN was typically 1.5 times the value inferred from experiment."], "caution": "Some of these results are doubtful; see the notes after them.", "structure": {"cell": {"a": 4.967, "c": 7.649}, "sites": [["Sc", "4f", "1/3", "2/3", 0.0594], ["Ni", "6h", 0.8322, 0.6644, 0.25], ["Si", "2a", 0, 0, 0]], "relaxed_in": "r²SCAN", "starting_structure": "a calculated one from the Materials Cloud three-dimensional crystals database, as copied in the data set Massive Atomic Diversity"}, "values": {"resistivity_300K_microohm_cm": 25, "resistivity_by_axis_300K_microohm_cm": {"a": 40, "c": 14}, "resistivity_rise_300K_percent_per_K": 0.38, "resistivity_77K_microohm_cm": 2.8, "resistivity_of_8nm_wire_along_best_of_three_axes_300K_microohm_cm": 21, "current_weighted_mean_free_path_300K_nm": 7.5, "drude_lifetime_300K_fs": 20, "electronic_thermal_conductivity_by_wiedemann_franz_300K_W_per_m_K": 30, "plasma_energy_eV": 3.1, "plasma_energy_by_axis_eV": {"a": 2.4, "c": 4.2}, "root_mean_square_fermi_speed_1e6_m_per_s": 0.35, "states_of_both_spins_at_fermi_level_per_eV_per_atom": 0.43, "electron_phonon_coupling_lambda": 0.21, "transport_electron_phonon_coupling": 0.22, "phonon_energy_below_which_half_of_the_transport_coupling_lies_meV": 22, "phonon_energy_below_which_half_of_the_resistivity_at_77K_lies_meV": 20}, "ground_state": {"method": "r²SCAN", "program": "dft", "energy_above_hull_meV_per_atom": 0, "magnetic_order": "none"}, "notes_on_the_results": {"notes": ["The density of states is averaged over much less than 0.1 eV, and a mean over that range differs from it.", "In μΩ cm, the resistivity is 1207 times the transport coupling, λ_tr, over the square of the plasma energy in eV, times 0.93 for how fully 300 K excites the phonons, and times 0.98 for the rest: the current favours the states that scatter least, and the bands change within kT of the Fermi level. The rise with temperature and the value at 77 K are by Ziman's formula, which at 77 K lay 10 to 80% above the full Boltzmann equation in our tests.", "The wire is a square one along c, the best of three directions at right angles, whose walls scatter every electron diffusely. Wires in other directions may differ: in our two tests on cubic metals, they gave up to 7% more in NiAl, and about twice as much in ReO₃.", "The mean free path isn't scaled to the converged plasma energy, and its convergence with the mesh for the Fermi surface wasn't checked. With an eighth of the points on the mesh for the Fermi surface, the resistivity comes out 10% higher, and changes by up to 11% along single directions, and the wire's differs by 8%. That is usually mostly the coarser mesh's own error, and no error bar. The full mesh's density of states is within 3% of the converged one. The phonons' own mesh wasn't refined. At q = (0.5, 0, 0) and q = (0.5, 0, 0.5) in the reciprocal axes of the cell that is given, where a distortion would double the primitive cell, the phonons are merely interpolated, so an instability there could be missed."]}, "run_times": {"this_property": ["r²SCAN single point, 2 runs (12 atoms): 10 s (75 k-points) and 20 s (700 k-points) on 4 vCPUs (AMD EPYC).", "r²SCAN relaxation (12 atoms, 320 k-points, 2 steps): 8 s on 16 vCPUs (AMD EPYC).", "r²SCAN DFPT electron–phonon coupling with its ground state, Boltzmann resistivity and Eliashberg equations (12 atoms, 144 k-points, 18-point q-mesh, 3,888-point fine k- and q-mesh): 2.3 h on 60 vCPUs (Intel Xeon).", "Together these used 141 vCPU-hours."]}}